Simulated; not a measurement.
{"formula": "Ca2MgGa3Al4", "space_group": "P-4m2", "property": "orbital make-up of the electronic states", "method": {"name": "r²SCAN, with Löwdin's projections of the states", "program": "our DFT code", "known_error": "In our tests on 61 crystals, our DFT code and VASP agreed within 0.05 eV on a centre and 1 point on a share nine times in ten, but another choice of orbitals often changes a share by 10 to 60% of itself, and typically moves a centre by 0.1 eV, or by 0.3 for an early metal's d and 0.7 for a metal's p."}, "notes": ["Our DFT code projects the states on free atoms' orbitals, made orthogonal by Löwdin's method, and our own script averages over energy, so counts and shares are approximate.", "A shell's centre is the mean energy of the middle 80% of its filled states, over all its element's atoms, and its marks are the means around their 10% and 90% points. Its count includes its share of the bonds, so a formally empty shell has one too.", "Energies are from the Fermi level, and states are counted down to −17 eV. A shell may have gaps between its marks, so its centre is a mean and needn't be a level. Weight in a distant band can pull a mark far out, and the centre too.", "Densities of states are of both spins, and are converged to about 5%, except beside narrow peaks and in dips. Those at the Fermi level are averaged over about 0.1 eV, so beside a steep edge they take in its tail.", "The rest of the states lies in shells that aren't named, such as most elements' outer s, or in no orbital, as between the atoms. Most metals' empty p shells aren't projected on, so their neighbours' counts and shares take in part of that weight.", "The empty d shell of Ca is projected on for the shares, and not for the counts.", "The d shell of Ca is wide enough to take in part of the neighbours' states, so its weight at the Fermi level can be too high."], "structure": {"cell": {"a": 4.281, "c": 11.255}, "sites": [["Ca", "2g", 0, 0.5, 0.2578], ["Mg", "1a", 0, 0, 0], ["Ga", "1b", 0.5, 0.5, 0], ["Ga", "2g", 0, 0.5, 0.6342], ["Al", "1c", 0.5, 0.5, 0.5], ["Al", "1d", 0, 0, 0.5], ["Al", "2g", 0, 0.5, 0.8555]], "relaxed_in": "r²SCAN", "starting_structure": "a calculated one from the Alexandria database"}, "values": {"filled_shells": {"Ga 4s": {"electrons_per_atom": 1.1, "centre_eV": -7.19, "lower_mark_eV": -9.5, "upper_mark_eV": -3.1}, "Ga 4p": {"electrons_per_atom": 2.7, "centre_eV": -3.26, "lower_mark_eV": -6.6, "upper_mark_eV": -1.0}, "Al 3p": {"electrons_per_atom": 2.4, "centre_eV": -3.35, "lower_mark_eV": -8.2, "upper_mark_eV": -0.9}}, "states_at_the_fermi_level_per_eV_per_atom": 0.22, "mean_states_per_eV_per_atom_in_ranges_from_the_fermi_level": {"−1.5 to 0 eV": 0.29, "−0.3 to 0 eV": 0.2, "0 to 0.3 eV": 0.29, "0 to 1.5 eV": 0.39}, "shares_at_the_fermi_level_percent": {"Al 3p": 32, "Ga 4p": 24, "Ca 3d": 19, "Ga 4s": 6, "the rest": 19}, "states_at_the_fermi_level_per_eV_per_atom_of_its_element": {"Ca 3d": 0.22, "Ga 4s": 0.042, "Ga 4p": 0.18, "Al 3p": 0.18}}, "ground_state": {"method": "r²SCAN", "program": "our DFT code", "energy_above_hull_meV_per_atom": 44, "magnetic_order": "none"}, "notes_on_the_results": {"notes": ["Within 1.5 eV of the Fermi level the density of states, per eV and atom and averaged over about 0.1 eV, is highest (0.53) at the upper end of that range. Within 1.5 eV of the Fermi level it is lowest (0.19) at −0.10 eV."]}, "run_times": {"this_property": ["Our DFT code, r²SCAN single point with density of states, 2 runs (10 atoms, 256 k-points, 1,350-point k-mesh for the density of states): 21 to 23 s each on 16 vCPUs (AMD EPYC).", "Of these, the runs added for the analysis of the shells (methods run: r²SCAN) used 5.6 vCPU-minutes.", "Of these, the runs added for the analysis of the Fermi level (methods run: r²SCAN) used 6.1 vCPU-minutes.", "A calculation may also rest on runs that weren't added for it."]}}